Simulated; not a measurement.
{"formula": "TlNiIrCl6", "space_group": "P312", "property": "refractive index and optical absorption", "method": {"name": "r²SCAN+U+rVV10 by independent particles, moved to HSE06's gap, without excitons, local fields, phonons or spin–orbit coupling", "program": "dft", "known_error": "We have no test on magnets, and in our tests on 54 other crystals with direct gaps over 1.2 eV, it missed the refractive index measured below the gap by 3% on average."}, "notes": ["In a magnet one shift for all transitions is crude, and those within an ion's own shell, which colour many such crystals, are missing. If p, d or f levels of Tl and Ir form a band edge, spin–orbit coupling mixes them, which can brighten a weak or forbidden transition, though not one that parity forbids.", "Spin–orbit coupling, which is left out, narrows the band gap by an estimated 0.28 eV, and may move the onsets by as much.", "The onsets share the error of HSE06's gap. In our tests on 44 magnetic insulators of 3d metals, HSE06 missed the measured gap, mostly an edge of absorption, by 0.7 eV on average, and was usually too wide.", "The remaining notes are on the crystal's structure and ground state.", "In our tests on five chlorides and bromides, the gap in r²SCAN with a U was up to 1.5 eV too narrow.", "With spin–orbit coupling a gap in r²SCAN+U+rVV10 is usually too narrow, so it needn't be nearer the real one than the gap without.", "r²SCAN+U+rVV10 can choose the wrong magnetic order, or give one to a crystal that really has none."], "caution": "Some of these results are doubtful; see the notes after them.", "values": {"refractive_index_at_long_wavelengths": 1.98, "electronic_permittivity": 3.93, "refractive_index_at_589_nm": 2.05, "refractive_index_at_589_nm_by_polarisation": {"across c": 2.04, "along c": 2.05}, "birefringence_at_long_wavelengths": 0.005, "birefringence_at_589_nm": 0.006, "abbe_number": 20, "onset_of_direct_absorption_at_1_per_μm_eV": 3.42, "onset_above_band_gap_eV": 0.08, "onset_of_direct_absorption_at_10_per_μm_eV": 3.65, "direct_absorption_at_589_nm_per_μm": 0, "efficiency_of_an_ideal_solar_cell_0.5_μm_thick_by_direct_absorption_percent": 1.6}, "structure": {"cell": {"a": 6.133, "c": 7.134}, "sites": [["Tl", "1a", 0, 0, 0], ["Ni", "1d", "1/3", "2/3", 0.5], ["Ir", "1f", "2/3", "1/3", 0.5], ["Cl", "6l", 0.3639, 0.0071, 0.6871]], "relaxed_in": "r²SCAN+U+rVV10 (U = 2.4 eV on Ni)", "starting_structure": "a calculated one from the Alexandria database"}, "ground_state": {"method": "r²SCAN+U+rVV10", "program": "dft", "energy_above_hull_meV_per_atom": 38, "magnetic_order": "antiferromagnetic", "kind_of_order_is_decided_in_this_method": false}, "notes_on_the_results": {"notes": ["Every transition is moved up by 1.17 eV, which makes the least direct gap 3.39 eV, as in HSE06. The band gap in HSE06 is 3.34 eV, and without phonons nothing is absorbed between the two.", "The transition across r²SCAN+U+rVV10's least direct gap is weak: its Kane energy 2|p|²/m is 0.06 eV, as a mean over polarisations (0.07 across c and 0.04 along c). That is summed over the 2 transitions within about 0.03 eV of the lowest. The first transition at that point whose mean Kane energy is 1 eV or more lies 2.50 eV higher.", "The polarisations' onsets lie close together: their spread, from where one reaches 1 per μm to where all do, is 0.04 eV.", "Up to 10 eV, the mean ε₂, smoothed by 0.1 eV, has peaks of 1.4 at 3.9 eV, 4.3 at 6.0 eV, 5.2 at 7.0 eV and 4.1 at 8.2 eV.", "The order of its spins splits polarisations that the given structure makes alike, so the spread of the onsets is unsure, and the birefringence may owe something to that order.", "The remaining notes are on the crystal's structure and ground state.", "The magnetic order is undecided, since the lowest states are too close to rank with confidence.", "The gap depends on the order: in r²SCAN+U+rVV10 and on the same k-points, another state, with a net moment of 2.0 μB per formula unit, has a gap that is 0.08 eV narrower."]}, "run_times": {"this_property": ["HSE06 single point with band energies (18 atoms, 24 k-points, bands at 7 k-points, spin-polarised): 2.9 min on 16 vCPUs (Intel Xeon).", "r²SCAN+U+rVV10 single point with independent-particle optics (18 atoms, 96 k-points, 194 bands, k·p interpolation between the k-points, spin-polarised): 2.6 min on 16 vCPUs (Intel Xeon).", "r²SCAN+U+rVV10 single point with independent-particle optics (18 atoms, 96 k-points, 1 k-point for the optics, 52 empty bands, spin-polarised): 73 s on 16 vCPUs (AMD EPYC).", "Together these used 1.8 vCPU-hours."]}}